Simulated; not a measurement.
{"formula": "BaRuIrSi2", "space_group": "I-4m2", "property": "relaxed structure and formation energy", "method": {"name": "r²SCAN", "program": "our DFT code", "known_error": "On alloys and other crystals with few anions or none in our tests, it missed measured formation enthalpies by 0.05 eV per atom and volumes by 1.5% on average. Its competing phases and elements may have used any of our builds. Put on one zero, their energies agreed within 0.13 meV per atom in nine of ten, but about one magnetic run in fifty ended in another state."}, "notes": ["A learned potential took the relaxation's first steps, and DFT finished it. No distortion of lower symmetry was looked for, except any that an order of spins or orbitals brings, so the crystal may be unstable against one.", "The values with spin–orbit coupling rest on a further run, with no atom moved. All the others leave it out. In our tests on six compounds, our DFT code and VASP differed by 0.01 eV per atom on average in the coupling's effect on the formation energy.", "The hull is built from a list of measured and predicted phases of these elements, in the same method. Most of those were relaxed by a learned potential and then loosely by DFT, which in a few left the potential's cell as it was.", "In our tests the cohesive energies of 22 transition metals missed by 0.4 eV per atom on average, and a compound carries its elements' errors in proportion.", "The states at the Fermi level are averaged over about 0.1 eV.", "The formation energy is relative to bcc Ba, hcp Ru, fcc Ir and diamond Si.", "Our list of phases has no other structure of this formula, so none was compared."], "values": {"formation_energy_eV_per_atom": -0.82, "energy_above_hull_meV_per_atom": 19, "cohesive_energy_eV_per_atom": 5.78, "band_gap_eV": 0.0, "states_at_fermi_level_per_eV_per_atom": 0.33, "unenhanced_sommerfeld_coefficient_mJ_per_K2_per_mol_of_atoms": 0.79, "density_g_per_cm3": 7.94, "volume_Å3_per_atom": 20.37, "magnetic_order": "none", "formation_energy_with_spin_orbit_eV_per_atom": -0.809, "band_gap_with_spin_orbit_eV": 0.0, "states_at_fermi_level_with_spin_orbit_per_eV_per_atom": 0.34, "dimensions_of_bonding": 3, "is_polar": false, "nearest_neighbours_Å": {"Ir–Si": 2.36, "Ru–Si": 2.36, "Ba–Si": 3.48}, "neighbours": {"Ba": "8 Si at 3.48 Å, 4 Ru at 3.57 Å, 4 Ir at 3.57 Å and 4 Ba at 4.21 Å [2 more Si at 3.95 Å]", "Ru": "4 Si at 2.36 Å, 4 Ir at 2.97 Å and 4 Ba at 3.57 Å", "Ir": "4 Si at 2.36 Å, 4 Ru at 2.97 Å and 4 Ba at 3.57 Å", "Si": "2 Ru at 2.36 Å, 2 Ir at 2.36 Å and 4 Ba at 3.48 Å [1 more Ba at 3.95 Å]"}, "shortest_distances_of_other_pairs_Å": {"Si–Si": 3.61}, "lowest_mixture_of_other_formulas": [{"formula": "BaIr2Si2", "space_group": "P2_1/c", "share_of_atoms": 0.5, "formation_energy_eV_per_atom": -0.958, "structure_is_from": "the Materials Project"}, {"formula": "BaRu2Si2", "space_group": "Fddd", "share_of_atoms": 0.5, "formation_energy_eV_per_atom": -0.72, "structure_is_by_analogy": true}], "energy_above_that_mixture_meV_per_atom": 19}, "structure": {"cell": {"a": 4.206, "c": 11.516}, "sites": [["Ba", "2a", 0, 0, 0], ["Ru", "2c", 0, 0.5, 0.25], ["Ir", "2d", 0, 0.5, 0.75], ["Si", "4e", 0, 0, 0.3431]], "relaxed_in": "r²SCAN", "before_relaxation": {"source": "a calculated one from the Alexandria database", "space_group": "I-4m2", "cell": {"a": 4.23, "c": 11.486}, "sites": [["Ba", "2a", 0, 0, 0], ["Ru", "2c", 0, 0.5, 0.25], ["Ir", "2d", 0, 0.5, 0.75], ["Si", "4e", 0, 0, 0.3452]]}}, "notes_on_the_results": {"notes": ["No lower state came from starting with parallel or opposed spins."]}, "run_times": {"relaxation_and_ground_state": ["The learned potential PET-MAD, first guess at the structure, which DFT may not use (5 atoms): 10 s on 4 vCPUs (AMD EPYC).", "Our DFT code, r²SCAN single point, 8 runs: from 4 s (5 atoms, 288 k-points, light settings) to 35 s (10 atoms, 144 k-points, spin-polarised, light settings) on 4 vCPUs (AMD EPYC), summing to 92 s.", "Our DFT code, r²SCAN single point (10 atoms, 144 k-points, spin-polarised, light settings): 10 s on 16 vCPUs (AMD EPYC).", "Our DFT code, r²SCAN relaxation (5 atoms, 400 k-points, 6 steps): 16 s on 4 vCPUs (AMD EPYC).", "Our DFT code, r²SCAN single point with band energies (5 atoms, 512 k-points, bands at 187 k-points): 17 s on 4 vCPUs (AMD EPYC).", "Our DFT code, r²SCAN single point with density of states (5 atoms, 243 k-points, 1,944-point k-mesh for the density of states): 15 s on 4 vCPUs (AMD EPYC).", "Our DFT code, r²SCAN+SOC single point with density of states (5 atoms, 243 k-points, 1,944-point k-mesh for the density of states): 19 s on 16 vCPUs (AMD EPYC).", "Together these used 18 vCPU-minutes."]}}